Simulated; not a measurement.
{"formula": "LiY(BH4)4", "space_group": "P-42m", "property": "phonon spectrum", "method": {"name": "harmonic phonons by finite displacements in r²SCAN+rVV10", "program": "Our DFT code for the forces and phonopy 4.13 for the interpolation, with our own scripts for the force constants and sums", "known_error": "In our tests of r²SCAN, 11 of 136 crystals with a measured structure had an imaginary mode, and in 7 crystals whose lowest mode was at 20i to 73i cm⁻¹, VASP's lay within 9 cm⁻¹ of it."}, "notes": ["The force constants are from frozen waves at 7 distinct wavevectors, on a superlattice that is at least 16 Å across.", "The LO–TO splitting is from Born charges and ε∞ found by perturbation theory in our DFT code with r²SCAN.", "The zone's boundary is listed only where a wave doubles the cell.", "The dispersion's lines are in the reciprocal axes of the conventional cell, and run from Γ up to the wave that doubles the primitive cell. A point with * is interpolated, which is least sure for the lowest branches, and can make a real mode imaginary. At ζ = 0 the longitudinal modes have their shift for that direction.", "A negative frequency is an imaginary one.", "The remaining notes are on the crystal's structure and ground state.", "The gap in r²SCAN+rVV10 is typically 20 to 30% too narrow, by our tests."], "caution": "Some of these results are doubtful; see the notes after them.", "values": {"has_imaginary_modes": true, "most_imaginary_frequency_cm-1": -124, "most_imaginary_at": "A", "highest_frequency_cm-1": 2590, "optical_frequencies_at_gamma_cm-1": [36, 84, 84, 119, 179, 180, 180, 217, 217, 217, 224, 227, 244, 301, 301, 426, 427, 427, 458, 474, 476, 476, 512, 558, 558, 582, 611, 1065, 1071, 1071, 1071, 1115, 1115, 1116, 1131, 1198, 1204, 1204, 1233, 1237, 1251, 1251, 1265, 1352, 1352, 1362, 1371, 2269, 2269, 2276, 2276, 2330, 2330, 2336, 2340, 2344, 2354, 2354, 2366, 2566, 2566, 2578, 2587], "frequencies_at_zone_boundary_cm-1": {"A": [-124, 58, 58, 63, 77, 77, 84, 122, 181, 205, 205, 208, 224, 224, 256, 277, 308, 308, 431, 431, 443, 447, 470, 489, 489, 495, 562, 562, 591, 599, 1065, 1069, 1072, 1072, 1107, 1119, 1119, 1128, 1201, 1206, 1206, 1234, 1235, 1256, 1256, 1259, 1353, 1353, 1366, 1366, 2270, 2270, 2272, 2275, 2329, 2329, 2331, 2344, 2348, 2352, 2366, 2366, 2566, 2566, 2578, 2590], "R": [-11, 55, 72, 78, 93, 97, 131, 145, 169, 169, 190, 194, 205, 237, 251, 271, 300, 308, 424, 437, 454, 460, 467, 474, 487, 502, 567, 573, 589, 589, 1066, 1071, 1071, 1072, 1108, 1118, 1118, 1128, 1193, 1211, 1212, 1230, 1239, 1252, 1256, 1260, 1353, 1354, 1365, 1366, 2270, 2272, 2273, 2278, 2328, 2331, 2332, 2343, 2349, 2357, 2362, 2364, 2566, 2569, 2578, 2588], "Z": [17, 17, 66, 89, 118, 131, 131, 140, 169, 169, 190, 199, 199, 203, 269, 269, 299, 299, 422, 422, 446, 470, 476, 481, 481, 497, 557, 557, 595, 599, 1065, 1072, 1072, 1072, 1114, 1114, 1114, 1134, 1202, 1202, 1205, 1235, 1239, 1254, 1254, 1259, 1352, 1352, 1365, 1368, 2270, 2270, 2277, 2289, 2328, 2328, 2334, 2342, 2350, 2357, 2357, 2360, 2566, 2566, 2579, 2587], "X": [40, 47, 86, 89, 96, 142, 144, 145, 148, 163, 194, 199, 212, 231, 241, 247, 297, 332, 414, 430, 460, 466, 476, 477, 484, 505, 564, 572, 580, 598, 1067, 1070, 1070, 1073, 1110, 1117, 1119, 1127, 1193, 1207, 1220, 1232, 1234, 1252, 1253, 1264, 1350, 1361, 1364, 1369, 2270, 2272, 2274, 2274, 2329, 2336, 2337, 2338, 2342, 2358, 2364, 2364, 2565, 2572, 2579, 2587], "M": [53, 65, 65, 74, 107, 107, 111, 128, 164, 187, 187, 197, 228, 228, 241, 254, 313, 313, 435, 435, 444, 450, 467, 489, 495, 495, 557, 557, 591, 601, 1066, 1067, 1072, 1072, 1108, 1118, 1118, 1127, 1205, 1205, 1208, 1233, 1233, 1255, 1255, 1261, 1353, 1353, 1366, 1369, 2270, 2270, 2273, 2274, 2331, 2331, 2338, 2338, 2345, 2358, 2365, 2365, 2566, 2566, 2583, 2588]}, "dispersion_cm-1": {"(ζ, 0, 0)": {"ζ = 0": [0, 0, 0, 36, 84, 84, 119, 179, 180, 188, 217, 217, 217, 224, 227, 244, 301, 332, 426, 427, 458, 468, 474, 476, 478, 512, 558, 561, 582, 611, 1065, 1071, 1071, 1072, 1115, 1115, 1116, 1131, 1198, 1204, 1214, 1233, 1237, 1251, 1252, 1265, 1352, 1359, 1362, 1371, 2269, 2270, 2276, 2276, 2330, 2334, 2336, 2340, 2344, 2354, 2362, 2366, 2566, 2572, 2578, 2587], "ζ = 1/8*": [-7, 23, 33, 44, 85, 90, 121, 174, 177, 187, 211, 214, 219, 229, 230, 244, 300, 332, 423, 429, 458, 468, 475, 476, 479, 511, 559, 562, 581, 610, 1065, 1070, 1071, 1072, 1114, 1115, 1117, 1130, 1197, 1204, 1215, 1233, 1237, 1251, 1253, 1265, 1352, 1359, 1362, 1371, 2269, 2270, 2276, 2276, 2330, 2334, 2336, 2340, 2343, 2355, 2362, 2366, 2566, 2572, 2578, 2587], "ζ = 1/4*": [10, 43, 62, 62, 86, 105, 129, 163, 168, 182, 204, 207, 217, 230, 239, 243, 299, 332, 418, 430, 459, 467, 475, 476, 480, 509, 561, 565, 581, 606, 1066, 1070, 1071, 1072, 1112, 1115, 1118, 1129, 1195, 1206, 1216, 1234, 1235, 1251, 1253, 1265, 1351, 1359, 1363, 1370, 2269, 2271, 2275, 2275, 2329, 2335, 2336, 2340, 2342, 2357, 2362, 2366, 2566, 2572, 2578, 2587], "ζ = 1/2": [40, 47, 86, 89, 96, 142, 144, 145, 148, 163, 194, 199, 212, 231, 241, 247, 297, 332, 414, 430, 460, 466, 476, 477, 484, 505, 564, 572, 580, 598, 1067, 1070, 1070, 1073, 1110, 1117, 1119, 1127, 1193, 1207, 1220, 1232, 1234, 1252, 1253, 1264, 1350, 1361, 1364, 1369, 2270, 2272, 2274, 2274, 2329, 2336, 2337, 2338, 2342, 2358, 2364, 2364, 2565, 2572, 2579, 2587]}, "(ζ, ζ, 0)": {"ζ = 0": [0, 0, 0, 36, 84, 84, 119, 179, 180, 188, 217, 217, 217, 224, 227, 244, 301, 332, 426, 427, 458, 468, 474, 476, 478, 512, 558, 561, 582, 611, 1065, 1071, 1071, 1072, 1115, 1115, 1116, 1131, 1198, 1204, 1214, 1233, 1237, 1251, 1252, 1265, 1352, 1359, 1362, 1371, 2269, 2270, 2276, 2276, 2330, 2334, 2336, 2340, 2344, 2354, 2362, 2366, 2566, 2572, 2578, 2587], "ζ = 1/4*": [36, 42, 75, 78, 89, 103, 138, 148, 166, 172, 199, 203, 223, 227, 240, 246, 308, 323, 422, 430, 457, 465, 470, 478, 485, 505, 558, 567, 584, 603, 1066, 1069, 1072, 1072, 1110, 1116, 1119, 1128, 1197, 1204, 1217, 1234, 1234, 1252, 1254, 1264, 1353, 1354, 1367, 1369, 2270, 2271, 2274, 2275, 2331, 2332, 2338, 2341, 2342, 2357, 2364, 2365, 2566, 2569, 2580, 2587], "ζ = 1/2": [53, 65, 65, 74, 107, 107, 111, 128, 164, 187, 187, 197, 228, 228, 241, 254, 313, 313, 435, 435, 444, 450, 467, 489, 495, 495, 557, 557, 591, 601, 1066, 1067, 1072, 1072, 1108, 1118, 1118, 1127, 1205, 1205, 1208, 1233, 1233, 1255, 1255, 1261, 1353, 1353, 1366, 1369, 2270, 2270, 2273, 2274, 2331, 2331, 2338, 2338, 2345, 2358, 2365, 2365, 2566, 2566, 2583, 2588]}, "(0, 0, ζ)": {"ζ = 0": [0, 0, 0, 36, 84, 84, 121, 179, 180, 180, 217, 217, 217, 224, 227, 266, 301, 301, 427, 427, 442, 458, 474, 476, 476, 512, 558, 558, 582, 611, 1065, 1071, 1071, 1071, 1115, 1115, 1116, 1132, 1204, 1204, 1204, 1233, 1237, 1251, 1251, 1265, 1352, 1352, 1362, 1371, 2269, 2269, 2276, 2290, 2330, 2330, 2337, 2340, 2344, 2354, 2354, 2366, 2566, 2566, 2579, 2587], "ζ = 5/24*": [-10, -10, 39, 59, 100, 100, 126, 154, 178, 178, 208, 211, 211, 212, 251, 268, 299, 299, 426, 426, 444, 463, 473, 478, 478, 508, 558, 558, 585, 608, 1065, 1071, 1071, 1071, 1114, 1114, 1115, 1133, 1203, 1203, 1204, 1235, 1236, 1252, 1252, 1263, 1352, 1352, 1362, 1371, 2269, 2269, 2276, 2290, 2329, 2329, 2335, 2342, 2346, 2356, 2356, 2364, 2566, 2566, 2579, 2587], "ζ = 1/4*": [-9, -9, 46, 66, 106, 106, 128, 146, 177, 177, 204, 209, 209, 210, 256, 269, 299, 299, 425, 425, 445, 465, 472, 479, 479, 506, 558, 558, 586, 607, 1065, 1071, 1072, 1072, 1114, 1114, 1115, 1133, 1203, 1203, 1204, 1236, 1236, 1252, 1252, 1262, 1352, 1352, 1362, 1371, 2269, 2269, 2276, 2290, 2329, 2329, 2335, 2342, 2346, 2356, 2356, 2363, 2566, 2566, 2579, 2587], "ζ = 1/2": [17, 17, 66, 89, 118, 131, 131, 140, 169, 169, 190, 199, 199, 203, 269, 269, 299, 299, 422, 422, 446, 470, 476, 481, 481, 497, 557, 557, 595, 599, 1065, 1072, 1072, 1072, 1114, 1114, 1114, 1134, 1202, 1202, 1205, 1235, 1239, 1254, 1254, 1259, 1352, 1352, 1365, 1368, 2270, 2270, 2277, 2289, 2328, 2328, 2334, 2342, 2350, 2357, 2357, 2360, 2566, 2566, 2579, 2587]}}, "density_of_states": {"bin_width_cm-1": 200, "percent_of_modes": [16, 10, 18, 1, 0, 13, 17, 0, 0, 0, 0, 18, 6], "percent_imaginary": 0.4}, "mean_frequency_cm-1": null, "zero_point_energy_meV_per_atom": null, "vibrational_entropy_J_per_K_mol_atoms": null, "isochoric_heat_capacity_J_per_K_mol_atoms": null}, "structure": {"cell": {"a": 6.127, "c": 5.538}, "sites": [["Li", "1a", 0, 0, 0], ["Y", "1d", 0.5, 0.5, 0], ["B", "4n", 0.2517, 0.2517, 0.2197], ["H", "4n", 0.131, 0.131, 0.3258], ["H", "4n", 0.2344, 0.2344, 0.9974], ["H", "8o", 0.2131, 0.4442, 0.2664]], "relaxed_in": "r²SCAN+rVV10", "starting_structure": "a calculated one from the Materials Project"}, "ground_state": {"method": "r²SCAN+rVV10", "program": "our DFT code", "energy_above_hull_meV_per_atom": 15, "magnetic_order": "none"}, "notes_on_the_results": {"notes": ["There are imaginary modes at 2 of the 7 wavevectors that were calculated. The lowest calculated mode is 124i cm⁻¹ at A. It has 100% of its kinetic energy on H. H moves furthest. So the crystal would distort at 0 K, unless zero-point motion prevents it. Heat can make such a structure stable, which harmonic phonons can't show.", "The optical frequencies at Γ are without the shift of the longitudinal modes, which takes none above the highest.", "The sums over the modes don't count as values, since they need every mode to be real. With every imaginary mode, which is 0.4% of all, taken as a real one of the same size, the sums over the zone give a mean frequency of 1079 cm⁻¹, a zero-point energy of 200.7 meV per atom, and at 298 K an entropy of 11.3 and a heat capacity of 10.0 J/(K·mol of atoms). The lowest gap in the spectrum runs from 277 to 297 cm⁻¹."]}, "run_times": {"this_property": ["Our DFT code, r²SCAN+rVV10 single point (22 atoms, 4×4×4 k-mesh): 15 s on 4 vCPUs (AMD EPYC).", "Our DFT code, r²SCAN+rVV10 single point, 124 runs: from 4 s (22 atoms, 4×4×4 k-mesh) to 22 s (88 atoms, 16 k-points) on 16 vCPUs, summing to 21 min.", "Our DFT code, r²SCAN DFPT permittivity and Born charges with their ground state (22 atoms, 48 k-points, further k-points of its own for the field's response): 9 s on 16 vCPUs (AMD EPYC).", "phonopy, phonon spectrum and thermal properties from given force constants (22 atoms): 4 s on 4 vCPUs (AMD EPYC).", "phonopy, phonon density of states from given force constants (22 atoms): 2 s on 4 vCPUs (AMD EPYC).", "phonopy, phonon dispersion from given force constants (22 atoms): 2 s on 4 vCPUs (AMD EPYC).", "Together these used 5.6 vCPU-hours."]}}